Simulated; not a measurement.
{"material": "amorphous SiO₂/largely crystalline HfO₂ with an oxide layer of 50% Gd and 50% Yb", "family": "dipole layers between amorphous silica and largely crystalline hafnia", "design": {"dopant": "Gd", "codopant": "Yb", "share": 50}, "added_cations_1e14_per_cm2": {"Gd": 3.63, "Yb": 3.63}, "method": "Learned potentials made this structure. NEP89 quenched the two films, and PET-MAD relaxed them, and then, with every mass set to 25 u, melted the middle of the stack at 5000 K, held it at 3200 K for 4.5 ps, cooled it to 1400 K in 9 ps and then to 100 K, and relaxed it. r²SCAN in VASP at 420 eV (PAW, Γ point, dipole correction) then relaxed it for up to 12 steps, towards 0.12 eV/Å. Atoms tagged 0 stayed where the potentials put them, and those tagged 2 moved as one body. A threshold shift is the vacuum step of a blank, which is the same stack with a layer of HfO₂, less this stack's. The learned potential is poor for open 4f shells, so it melted Y in place of Gd, and only the DFT relaxation tells the two apart. There Gd is trivalent, with its 4f electrons held in the core, so their levels are left out of the gap. The learned potential is poor for open 4f shells, so it melted Lu in place of Yb, and only the DFT relaxation tells the two apart. There Yb is trivalent, with its 4f electrons held in the core, so their levels are left out of the gap. Our DFT code has no PAW file of Eu, Gd or Yb with 4f in the core, so VASP calculated these cells. The undoped ones are our DFT code's.", "check_against_measurements": "This method missed its check: for six elements, differences between mean shifts were 0.32 V off, where 0.25 was allowed and predicting no change gives 0.44. That supports a large change's direction, and not its size. The other quantities are unchecked. Measured with Gd alone, in other stacks: about −0.35 V from a cap of unknown dose, though +0.11 V without the gate's silicon overlayer (Caraveo-Frescas et al., Applied Physics Letters, 2012). No measured shift was compared for Yb.", "limits": "There is no silicon channel, gate metal or fixed charge, and the layer was put at the interface by hand. The potentials have no explicit long-range electrostatics. PET-MAD's energies favour large dipoles more than r²SCAN's do, so it probably exaggerates differences between layers. The slab's free faces can set its gap. The melt's height is fixed by an assumed volume for each oxide, which the added thickness mostly repeats.", "note": "This is one small glass. Its step scatters from glass to glass by 0.6 to 1.2 V, depending on the layer, so only the mean of many is a prediction. A state's shares are of its weight inside VASP's PAW spheres, and another division would give other shares.", "zero_of_the_shifts": "The blank only adds HfO₂ to HfO₂, which should shift nothing, yet its vacuum step lies 0.26 ± 0.05 V from that of the stack with no layer, for an unknown cause. So the zero of these shifts is unsure by about that much, and those from the blank were mostly more negative than the measured ones.", "threshold_shift_of_all_cells_V": {"mean": -0.424, "standard_error": 0.083, "cells": 128, "mean_from_the_stack_with_no_layer": -0.159}, "r2SCAN": {"vacuum_step_hafnia_less_silica_eV": -1.224, "slab_gap_eV": 4.293, "highest_filled_state_shares": {"O": 0.92, "Si": 0.0, "Hf": 0.03, "Gd": 0.01, "Yb": 0.05}, "lowest_empty_state_shares": {"O": 0.15, "Si": 0.0, "Hf": 0.84, "Gd": 0.01, "Yb": 0.0}, "threshold_shift_V": 0.677, "largest_force_left_eV_per_angstrom": 0.252, "dopants": {"Gd": {"effective_coordination_number": 5.36, "oxygen_bond_angstrom": 2.324, "share_of_its_oxygens_on_Si": 0.37, "share_of_its_oxygens_on_Hf": 0.63}, "Yb": {"effective_coordination_number": 5.75, "oxygen_bond_angstrom": 2.231, "share_of_its_oxygens_on_Si": 0.47, "share_of_its_oxygens_on_Hf": 0.53}}, "Si_O_Si_bridges": 43, "oxygens_on_one_Si": 10, "O_O_bonds": 0}, "structure_from_the_learned_potentials": {"cell_angstrom": [10.5, 10.5, 29.0], "elements": "O O Si Si O O O O O Si O O O Si Si Si O O Si O Si O O Si O Si O Si O O O O O O O Si Si O Si O Si Si Si O O O Si Si O Si O O O O Si O O Si O O O O O O Si O O O O O Si O Hf O O O O Hf Hf Hf O O O O O Hf O Hf O Hf O O O O Hf Hf O O Hf O O O Hf Hf Hf O O O O Hf O O Hf O O Hf Hf O O O O O O O O Hf O Hf O O O O Hf O O O Hf Hf O Hf O O Hf O O O O O Gd Gd Gd O Yb O Gd O Yb O O O Yb O O Yb", "tags": "01011100010100111110101100111011011000000010000101000001101110110101001122121222111121212111222212121112122211222112112212211112111212212221121211111111111111111111", "positions_angstrom": [[4.548, 9.423, 6.244], [9.514, 3.523, 9.46], [1.286, 8.733, 8.853], [1.352, 1.756, 9.983], [3.756, 5.77, 14.898], [4.351, 9.936, 12.708], [8.358, 1.677, 8.414], [8.595, 7.397, 7.707], [8.01, 4.345, 7.519], [5.057, 6.745, 10.045], [7.079, 8.586, 5.754], [0.149, 0.937, 10.692], [4.397, 6.359, 8.631], [4.321, 5.8, 7.134], [5.017, 8.665, 12.076], [4.012, 7.324, 14.482], [8.786, 8.359, 10.182], [4.605, 3.275, 16.45], [8.838, 4.475, 10.58], [0.946, 1.65, 8.396], [9.376, 7.26, 9.129], [2.76, 8.645, 8.165], [6.638, 7.064, 10.009], [1.135, 1.066, 13.816], [8.089, 6.135, 5.528], [7.242, 4.876, 6.174], [6.645, 8.932, 11.857], [4.316, 1.844, 9.771], [4.849, 7.381, 13.1], [6.336, 0.711, 5.272], [4.377, 8.075, 10.684], [1.782, 4.496, 13.081], [6.229, 2.314, 7.311], [4.734, 2.986, 10.856], [0.271, 2.379, 13.311], [0.662, 1.818, 6.785], [0.393, 9.435, 6.178], [3.767, 2.085, 8.246], [6.037, 2.273, 5.714], [2.039, 2.406, 6.209], [8.977, 3.139, 7.983], [6.831, 1.205, 8.312], [0.45, 10.07, 11.51], [0.237, 0.528, 5.879], [6.647, 10.227, 7.691], [4.456, 2.57, 5.573], [3.451, 2.866, 6.828], [7.591, 7.777, 11.154], [1.895, 8.942, 5.736], [0.709, 3.613, 12.271], [9.952, 2.892, 6.7], [6.951, 3.549, 5.202], [3.434, 4.455, 7.11], [9.718, 8.455, 5.585], [8.378, 7.651, 6.12], [5.798, 1.148, 9.588], [1.326, 3.169, 10.83], [3.227, 8.516, 6.591], [8.012, 6.818, 12.387], [9.716, 4.328, 11.976], [9.668, 9.587, 12.33], [3.613, 6.975, 6.264], [2.889, 1.206, 10.289], [4.908, 5.464, 11.003], [6.135, 9.835, 6.193], [9.014, 5.888, 9.882], [0.512, 7.299, 9.029], [5.712, 4.133, 13.136], [0.296, 9.447, 7.791], [5.799, 5.492, 6.568], [5.676, 4.148, 11.516], [1.292, 9.236, 10.383], [1.548, 0.17, 22.268], [5.383, 8.924, 21.789], [9.747, 3.43, 19.738], [0.18, 0.174, 23.741], [4.313, 6.149, 18.149], [9.385, 1.919, 23.368], [1.547, 7.17, 22.267], [9.385, 8.918, 23.371], [6.975, 5.482, 18.32], [5.222, 1.641, 14.544], [3.671, 8.594, 18.857], [6.594, 9.055, 17.996], [5.428, 7.173, 23.747], [6.467, 2.192, 15.927], [8.24, 0.169, 23.797], [5.458, 5.285, 19.605], [2.66, 1.92, 21.985], [8.756, 5.09, 19.292], [4.399, 3.49, 19.241], [6.662, 0.189, 20.217], [0.18, 7.172, 23.742], [8.24, 3.67, 23.795], [4.132, 8.918, 23.372], [6.796, 7.17, 22.273], [9.89, 5.214, 14.916], [0.132, 5.426, 21.784], [2.623, 10.403, 18.485], [7.908, 1.92, 21.985], [2.502, 7.974, 14.472], [1.291, 0.108, 20.12], [9.464, 6.731, 16.373], [1.547, 3.67, 22.268], [5.452, 9.107, 19.678], [8.239, 7.169, 23.798], [5.428, 0.172, 23.746], [7.909, 5.421, 21.984], [4.324, 0.538, 19.305], [5.737, 1.962, 19.619], [7.91, 8.919, 21.985], [5.428, 3.672, 23.747], [4.132, 5.419, 23.373], [1.774, 1.957, 18.337], [10.242, 7.746, 14.722], [4.133, 1.918, 23.374], [8.142, 10.434, 17.56], [6.14, 7.215, 20.147], [0.133, 8.924, 21.785], [5.382, 5.424, 21.79], [1.84, 3.931, 15.968], [0.18, 3.671, 23.74], [2.987, 3.671, 23.795], [2.024, 4.96, 18.718], [9.494, 4.939, 17.47], [10.425, 1.63, 19.367], [6.838, 3.738, 20.167], [6.797, 0.169, 22.274], [9.323, 7.045, 19.219], [9.278, 10.342, 19.365], [2.558, 1.61, 14.357], [2.988, 0.169, 23.796], [2.35, 6.891, 18.439], [0.132, 1.925, 21.783], [2.661, 8.92, 21.981], [9.554, 1.576, 17.525], [9.384, 5.42, 23.37], [6.796, 3.67, 22.273], [5.381, 1.925, 21.789], [2.892, 3.552, 17.697], [1.151, 8.926, 18.14], [2.987, 7.17, 23.794], [10.395, 8.663, 19.716], [2.66, 5.42, 21.983], [6.709, 1.603, 17.884], [7.291, 4.13, 11.032], [4.841, 8.276, 15.524], [9.199, 8.862, 16.753], [10.017, 3.297, 16.074], [8.851, 9.38, 14.238], [6.011, 7.164, 16.993], [7.579, 0.398, 15.65], [3.795, 3.496, 14.443], [7.605, 6.63, 15.572], [7.868, 5.196, 13.811], [1.532, 0.004, 12.663], [1.116, 8.995, 15.928], [1.456, 7.323, 20.167], [0.183, 0.256, 14.883], [1.163, 6.829, 16.742], [4.01, 10.465, 14.655], [2.788, 10.282, 16.513], [7.878, 3.379, 15.276], [1.474, 5.907, 14.698]]}, "structure_after_r2SCAN": {"cell_angstrom": [10.5, 10.5, 29.0], "elements": "O O Si Si O O O O O Si O O O Si Si Si O O Si O Si O O Si O Si O Si O O O O O O O Si Si O Si O Si Si Si O O O Si Si O Si O O O O Si O O Si O O O O O O Si O O O O O Si O Hf O O O O Hf Hf Hf O O O O O Hf O Hf O Hf O O O O Hf Hf O O Hf O O O Hf Hf Hf O O O O Hf O O Hf O O Hf Hf O O O O O O O O Hf O Hf O O O O Hf O O O Hf Hf O Hf O O Hf O O O O O Gd Gd Gd O Yb O Gd O Yb O O O Yb O O Yb", "tags": "01011100010100111110101100111011011000000010000101000001101110110101001122121222111121212111222212121112122211222112112212211112111212212221121211111111111111111111", "positions_angstrom": [[4.548, 9.423, 6.244], [9.548, 3.561, 9.426], [1.286, 8.733, 8.853], [1.391, 1.818, 9.962], [3.973, 6.009, 14.693], [4.403, 10.226, 12.341], [8.358, 1.677, 8.414], [8.595, 7.397, 7.707], [8.01, 4.345, 7.519], [5.083, 6.82, 10.002], [7.079, 8.586, 5.754], [0.222, 1.036, 10.761], [4.397, 6.359, 8.631], [4.321, 5.8, 7.134], [5.061, 8.922, 11.791], [4.196, 7.56, 14.262], [8.826, 8.474, 10.078], [4.875, 3.367, 16.236], [8.871, 4.533, 10.508], [0.946, 1.65, 8.396], [9.392, 7.307, 9.101], [2.76, 8.645, 8.165], [6.678, 7.109, 10.009], [1.363, 1.343, 13.691], [8.089, 6.135, 5.528], [7.242, 4.876, 6.174], [6.69, 9.174, 11.616], [4.34, 1.89, 9.778], [4.942, 7.658, 12.836], [6.336, 0.711, 5.272], [4.42, 8.228, 10.455], [1.912, 4.802, 12.781], [6.229, 2.314, 7.311], [4.805, 3.082, 10.796], [0.483, 2.631, 13.158], [0.662, 1.818, 6.785], [0.393, 9.435, 6.178], [3.767, 2.085, 8.246], [6.037, 2.273, 5.714], [2.039, 2.406, 6.209], [8.977, 3.139, 7.983], [6.831, 1.205, 8.312], [0.48, 10.129, 11.535], [0.237, 0.528, 5.879], [6.647, 10.227, 7.691], [4.456, 2.57, 5.573], [3.451, 2.866, 6.828], [7.624, 7.956, 11.056], [1.895, 8.942, 5.736], [0.848, 3.843, 12.086], [9.952, 2.892, 6.7], [6.951, 3.549, 5.202], [3.434, 4.455, 7.11], [9.718, 8.455, 5.585], [8.378, 7.651, 6.12], [5.802, 1.161, 9.588], [1.375, 3.313, 10.645], [3.227, 8.516, 6.591], [8.093, 7.172, 12.409], [9.792, 4.471, 11.878], [9.7, 9.612, 12.322], [3.613, 6.975, 6.264], [2.914, 1.28, 10.322], [4.929, 5.565, 10.994], [6.135, 9.835, 6.193], [9.004, 5.964, 9.871], [0.512, 7.299, 9.029], [5.847, 4.271, 13.069], [0.296, 9.447, 7.791], [5.799, 5.492, 6.568], [5.733, 4.251, 11.46], [1.285, 9.294, 10.369], [1.826, 0.271, 21.899], [5.661, 9.025, 21.42], [10.016, 3.519, 19.484], [0.457, 0.275, 23.372], [4.558, 6.202, 17.85], [9.663, 2.02, 23.0], [1.825, 7.271, 21.898], [9.663, 9.019, 23.002], [7.247, 5.571, 17.995], [5.444, 1.765, 14.275], [3.954, 8.694, 18.468], [6.885, 9.157, 17.713], [5.706, 7.274, 23.378], [6.733, 2.224, 15.621], [8.518, 0.27, 23.428], [5.734, 5.37, 19.266], [2.938, 2.021, 21.616], [9.031, 5.132, 18.959], [4.652, 3.593, 18.978], [6.923, 0.298, 19.874], [0.458, 7.274, 23.373], [8.517, 3.771, 23.426], [4.41, 9.019, 23.003], [7.074, 7.271, 21.904], [10.158, 5.315, 14.728], [0.41, 5.527, 21.415], [2.89, 10.516, 18.139], [8.186, 2.021, 21.616], [2.696, 8.216, 14.286], [1.566, 0.183, 19.781], [9.792, 6.792, 16.28], [1.825, 3.771, 21.899], [5.711, 9.232, 19.337], [8.517, 7.27, 23.429], [5.706, 0.273, 23.377], [8.187, 5.522, 21.615], [4.594, 0.628, 18.957], [5.98, 2.066, 19.282], [8.188, 9.02, 21.616], [5.706, 3.773, 23.378], [4.41, 5.52, 23.004], [2.01, 2.078, 18.055], [10.474, 7.817, 14.514], [4.411, 2.02, 23.005], [8.397, 10.547, 17.275], [6.408, 7.32, 19.787], [0.411, 9.025, 21.416], [5.66, 5.526, 21.421], [2.178, 4.062, 15.706], [0.457, 3.772, 23.371], [3.265, 3.772, 23.426], [2.28, 5.084, 18.451], [9.726, 4.911, 17.178], [10.681, 1.723, 19.086], [7.116, 3.824, 19.817], [7.075, 0.27, 21.905], [9.666, 7.112, 18.649], [9.55, 10.419, 19.087], [2.866, 1.867, 13.944], [3.266, 0.27, 23.427], [2.62, 6.992, 18.109], [0.41, 2.026, 21.414], [2.939, 9.021, 21.612], [9.717, 1.703, 17.321], [9.662, 5.521, 23.001], [7.074, 3.771, 21.904], [5.659, 2.026, 21.42], [3.155, 3.672, 17.45], [1.417, 9.073, 17.783], [3.265, 7.271, 23.426], [10.674, 8.769, 19.335], [2.938, 5.521, 21.614], [6.941, 1.69, 17.575], [7.34, 4.224, 10.971], [5.122, 8.499, 15.23], [9.483, 9.006, 16.477], [10.374, 3.219, 15.714], [8.596, 8.92, 13.994], [6.237, 7.294, 16.721], [7.736, 0.414, 15.393], [4.034, 3.685, 14.301], [7.931, 6.859, 15.312], [8.157, 5.239, 13.679], [1.548, 0.043, 12.724], [1.188, 9.303, 15.597], [1.729, 7.451, 19.817], [0.554, 0.869, 15.006], [1.377, 6.921, 16.496], [4.176, 10.657, 14.342], [3.023, 10.466, 16.19], [8.158, 3.402, 14.992], [1.662, 6.144, 14.429]]}, "run_times": ["melt and quench of 2 cells with the learned potential PET-MAD, 64 runs (164 atoms): 2,868 to 4,470 s each on 4 vCPUs (AMD EPYC, Intel Xeon).", "r²SCAN relaxation in VASP, 128 runs (164 atoms): 917 to 5,126 s each on 16 vCPUs (AMD EPYC, Intel Xeon).", "HSE06 single point in VASP, 4 runs (164 atoms): 1,371 to 2,022 s each on 16 vCPUs (AMD EPYC, Intel Xeon)."]}